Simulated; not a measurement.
{"formula": "Tm4Zn5Ge6", "space_group": "Cmc2_1", "property": "relaxed structure and formation energy", "method": {"name": "r²SCAN", "program": "our DFT code", "known_error": "On compounds of trivalent lanthanides with 4f in the core in our tests, it missed measured volumes by 1.5% and five formation enthalpies by 0.1 eV per atom on average. Its competing phases and elements may have used any of our builds. Put on one zero, their energies agreed within 0.13 meV per atom in nine of ten, but about one magnetic run in fifty ended in another state."}, "notes": ["A learned potential took the relaxation's first steps, and DFT finished it. No distortion of lower symmetry was looked for, except any that an order of spins or orbitals brings, so the crystal may be unstable against one.", "The hull is built from a list of measured and predicted phases of these elements, in the same method. Most of those were relaxed by a learned potential and then loosely by DFT, which in a few left the potential's cell as it was.", "A label such as Tm1 counts that element's sites, in the structure's order.", "The formation energy is relative to hcp Tm (taken without spin, though weak 5d moments would lower that metal by about 25 meV per atom in r²SCAN with 4f frozen), hcp Zn and diamond Ge.", "Our list of phases has no other structure of this formula, so none was compared.", "Tm is calculated as trivalent, with its 4f electrons held in the core, so their moment and levels are left out. Its PAW file is pslibrary's, regenerated with an added f projector that was set by agreement with VASP.", "Holding 4f in the core leaves false steps in formation energy from one lanthanide to the next. The energy above the hull mostly cancels these steps. A frozen 4f shell overstates the lanthanides' contraction."], "caution": "Some of these results are doubtful; see the notes after them.", "values": {"formation_energy_eV_per_atom": -0.61, "energy_above_hull_meV_per_atom": 0, "band_gap_eV": 0.0, "states_at_fermi_level_per_eV_per_atom": 0.07, "unenhanced_sommerfeld_coefficient_mJ_per_K2_per_mol_of_atoms": 0.17, "density_g_per_cm3": 8.29, "volume_Å3_per_atom": 19.21, "magnetic_order_without_4f_moments": "none", "dimensions_of_bonding": 3, "is_polar": true, "nearest_neighbours_Å": {"Zn–Ge": 2.48, "Ge–Ge": 2.49, "Tm–Ge": 2.85}, "neighbours": {"Tm1": "7 Ge (3 at 2.97, 2 at 2.99 and 2 at 3.14 Å), 3 Zn (1 at 3.11 and 2 at 3.22 Å) and 2 Tm at 3.62 and 3.69 Å", "Tm2": "8 Ge (6 at 2.97 to 3.07 and 2 at 3.45 to 3.58 Å), 5 Zn (3 at 2.99 and 2 at 3.06 Å) and 3 Tm (1 at 3.69, 1 at 3.72 and 1 at 3.80 Å)", "Tm3": "6 Ge at 2.88 to 2.98 Å and 7 Zn at 3.28 to 3.46 Å", "Tm4": "6 Ge at 2.85 to 2.92 Å, 5 Zn (1 at 3.24, 2 at 3.36 and 2 at 3.45 Å) and 1 Tm at 3.62 Å", "Zn1": "4 Ge (1 at 2.50, 1 at 2.52 and 2 at 2.60 Å), 5 Zn (1 at 2.73 and 4 at 3.03 Å) and 2 Tm at 2.99 and 3.11 Å", "Zn2": "4 Ge (1 at 2.51, 1 at 2.52 and 2 at 2.62 Å) and 2 Zn at 2.62 and 2.73 Å", "Zn3 and Zn4": "4 Ge at 2.48 to 2.71 Å, 2 Zn at 3.03 Å and 5 Tm at 3.06 to 3.41 Å", "Zn5": "4 Ge (2 at 2.48 and 2 at 2.56 Å), 1 Zn at 2.62 Å and 4 Tm (2 at 2.99 and 2 at 3.33 Å)", "Ge1": "4 Zn (2 at 2.48 and 2 at 2.62 Å) and 4 Tm (3 at 2.85 to 2.98 and 1 at 3.45 Å)", "Ge2 and Ge3": "4 Zn at 2.48 to 2.52 Å and 3 Tm at 2.86 to 2.93 Å", "Ge4": "1 Ge at 2.49 Å, 1 Zn at 2.55 Å (Ge–Ge–Zn 110°) and 6 Tm (2 at 2.92, 2 at 2.97 and 2 at 3.07 Å)", "Ge5": "5 Zn at 2.56 to 2.71 Å and 4 Tm (2 at 2.97 and 2 at 2.99 Å)", "Ge6": "1 Ge at 2.49 Å, 2 Zn at 2.52 and 2.56 Å and 6 Tm (2 at 2.97, 2 at 3.02 and 2 at 3.14 Å)"}, "lowest_mixture_of_other_formulas": [{"formula": "TmZnGe", "space_group": "P6_3/mmc", "share_of_atoms": 0.773, "formation_energy_eV_per_atom": -0.736, "structure_is_from": "the Materials Project"}, {"formula": "Ge", "share_of_atoms": 0.142}, {"formula": "Tm2Zn17", "space_group": "R-3m", "share_of_atoms": 0.084, "formation_energy_eV_per_atom": -0.264, "structure_is_from": "the Materials Project"}], "energy_above_that_mixture_meV_per_atom": -19}, "measured": ["Measured at an unlisted temperature: a = 4.190 Å, b = 18.410 Å and c = 15.105 Å (Kranenberg et al., Zeitschrift für anorganische und allgemeine Chemie 627, 539, 2001; COD 1537034). The relaxed volume is 1.1% smaller. In the measured cell, the relaxed fractional coordinates put every atom within 0.04 Å of its measured place.", "Measured: volume 19.42 Å³/atom (diffraction)."], "structure": {"cell": {"a": 4.17, "b": 18.304, "c": 15.098}, "sites": [["Tm", "4a", 0, 0.0167, 0], ["Tm", "4a", 0, 0.0322, 0.2628], ["Tm", "4a", 0, 0.1683, 0.8035], ["Tm", "4a", 0, 0.1755, 0.4446], ["Zn", "4a", 0, 0.1509, 0.1266], ["Zn", "4a", 0, 0.3002, 0.1246], ["Zn", "4a", 0, 0.3454, 0.772], ["Zn", "4a", 0, 0.3502, 0.4809], ["Zn", "4a", 0, 0.4343, 0.1848], ["Ge", "4a", 0, 0.1135, 0.6174], ["Ge", "4a", 0, 0.2229, 0.9861], ["Ge", "4a", 0, 0.2275, 0.2652], ["Ge", "4a", 0, 0.431, 0.9054], ["Ge", "4a", 0, 0.4339, 0.6286], ["Ge", "4a", 0, 0.4397, 0.3539]], "relaxed_in": "r²SCAN", "before_relaxation": {"source": "a measured one from the Crystallography Open Database", "space_group": "Cmc2_1", "cell": {"a": 4.19, "b": 18.41, "c": 15.105}, "sites": [["Tm", "4a", 0, 0.0173, 0], ["Tm", "4a", 0, 0.0323, 0.2636], ["Tm", "4a", 0, 0.1671, 0.8039], ["Tm", "4a", 0, 0.1749, 0.4445], ["Zn", "4a", 0, 0.1523, 0.1272], ["Zn", "4a", 0, 0.3008, 0.1238], ["Zn", "4a", 0, 0.3451, 0.7728], ["Zn", "4a", 0, 0.3488, 0.4819], ["Zn", "4a", 0, 0.4346, 0.1841], ["Ge", "4a", 0, 0.1129, 0.6178], ["Ge", "4a", 0, 0.2237, 0.9843], ["Ge", "4a", 0, 0.2291, 0.2661], ["Ge", "4a", 0, 0.431, 0.9072], ["Ge", "4a", 0, 0.4334, 0.6298], ["Ge", "4a", 0, 0.4405, 0.3543]]}}, "notes_on_the_results": {"notes": ["The states at the Fermi level are averaged over about 0.1 eV. Its bands overlap so little that this average may be what gives it most of them, so they and the Sommerfeld coefficient are only rough.", "The relaxed crystal is itself among the listed phases, one from the Materials Project, and the Materials Project or the COD lists a sample in its space group.", "No lower state came from starting with parallel spins.", "It has no gap, as the valence and conduction bands overlap, by at least 0.13 eV.", "Its bands, in r²SCAN, touch or overlap only slightly, and that functional can close a real gap."]}, "run_times": {"relaxation_and_ground_state": ["The learned potential PET-OMat, first guess at the structure, which DFT may not use (30 atoms): 14 s on 4 vCPUs (AMD EPYC).", "Our DFT code, r²SCAN single point (30 atoms, 20 k-points, spin-polarised): 98 s on 4 vCPUs (Intel Xeon).", "Our DFT code, r²SCAN single point, 4 runs (30 atoms): from 29 s (80 k-points, light settings) to 2.0 min (180 k-points) on 16 vCPUs (Intel Xeon), summing to 5.0 min.", "Our DFT code, r²SCAN relaxation, 2 runs (30 atoms): 25 s (40 k-points, 6 steps) and 27 s (80 k-points, 5 steps) on 16 vCPUs (AMD EPYC).", "Our DFT code, r²SCAN single point with band energies, 3 runs (30 atoms, 96 k-points): from 26 s (bands at 21 k-points) to 2.0 min (bands at 43 k-points) on 16 vCPUs, summing to 4.3 min.", "Together these used 2.8 vCPU-hours."]}}